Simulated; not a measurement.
{"formula": "Rb4Sb2S5", "space_group": "Cm", "property": "refractive index and optical absorption", "method": {"name": "r²SCAN+rVV10 by independent particles, moved to HSE06's gap, without excitons, local fields, phonons or spin–orbit coupling", "program": "dft", "known_error": "In our tests on 54 crystals with direct gaps over 1.2 eV, it missed the refractive index measured below the gap by 3% on average, while Abbe numbers were about a quarter too high, and absorption near the edge was often only half the measured."}, "notes": ["Local fields, which are strong in a molecule or a molecular ion, would lower the index most along its bonds, and can halve the birefringence. If p, d or f levels of Sb form a band edge, spin–orbit coupling mixes them, which can brighten a weak or forbidden transition, though not one that parity forbids, and can shrink the spread between polarisations.", "The onsets share the error of HSE06's gap. In our tests on 150 semiconductors to which it gave 1 to 4 eV, HSE06 missed the measured gap by 0.3 eV on average, and was up to about 1 eV too narrow in ionic ones.", "Coordinates of k are in the reciprocal axes of the conventional cell.", "The remaining notes are on the crystal's structure and ground state.", "The gap in r²SCAN+rVV10 is typically 20 to 30% too narrow, by our tests."], "values": {"refractive_index_at_long_wavelengths": 2.03, "electronic_permittivity": 4.13, "refractive_index_at_589_nm": 2.14, "refractive_index_at_589_nm_by_polarisation": {"at 8° from a": 2.05, "nearly perpendicular to the ab plane": 2.16, "along b": 2.2}, "birefringence_at_long_wavelengths": 0.125, "birefringence_at_589_nm": 0.155, "abbe_number": 12, "onset_of_direct_absorption_at_1_per_μm_eV": 3.1, "onset_above_band_gap_eV": 0.09, "onset_of_direct_absorption_at_10_per_μm_eV": 3.61, "direct_absorption_at_589_nm_per_μm": 0, "efficiency_of_an_ideal_solar_cell_0.5_μm_thick_by_direct_absorption_percent": 3.2}, "structure": {"cell": {"a": 10.532, "b": 7.873, "c": 9.321, "beta": 106.07}, "sites": [["Rb", "2a", 0, 0, 0], ["Rb", "2a", 0.0899, 0, 0.5695], ["Rb", "2a", 0.3407, 0, 0.3554], ["Rb", "2a", 0.6614, 0, 0.6332], ["Sb", "2a", 0.4264, 0, 0.8785], ["Sb", "2a", 0.7122, 0, 0.2592], ["S", "2a", 0.6732, 0, 0.9842], ["S", "4b", 0.0782, 0.2651, 0.2904], ["S", "4b", 0.4069, 0.2281, 0.7034]], "relaxed_in": "r²SCAN+rVV10", "starting_structure": "a calculated one from the Alexandria database"}, "ground_state": {"method": "r²SCAN+rVV10", "program": "dft", "energy_above_hull_meV_per_atom": 31, "magnetic_order": "none"}, "notes_on_the_results": {"notes": ["Every transition is moved up by 0.55 eV, which makes the least direct gap 3.09 eV, as in HSE06. The band gap in HSE06 is 3.01 eV, and without phonons nothing is absorbed between the two.", "The transition across r²SCAN+rVV10's least direct gap, at the zone-boundary point k = (1, 0, 0), is weak: its Kane energy 2|p|²/m is 0.36 eV, as a mean over polarisations. The first transition at that point whose mean Kane energy is 1 eV or more lies 0.92 eV higher.", "Some polarisation reaches 1 per μm at 3.09 eV, and at 3.36 eV all of them do, a spread of 0.27 eV. The first polarisation lies at 32° from a and the last nearly perpendicular to the bc plane, 51° apart.", "Up to 10 eV, the mean ε₂, smoothed by 0.1 eV, has peaks of 3.9 at 4.8 eV, 3.9 at 5.7 eV and 7.0 at 7.0 eV.", "Sunlight (AM1.5G) offers 1.8 mA/cm² above the band gap of 3.01 eV, of which a film 500 nm thick on a mirror, with no reflection at its front, absorbs 1.3 by direct transitions. With only the radiative loss of a perfect absorber with that gap, a film's efficiency would be 3.2%."]}, "run_times": {"this_property": ["HSE06 single point with band energies (11 atoms, 30 k-points, bands at 4 k-points): 31 s on 16 vCPUs (Intel Xeon Platinum 8124M).", "r²SCAN+rVV10 single point with independent-particle optics (11 atoms, 48 k-points, 24-point k-mesh for the optics, 112 bands, k·p interpolation between the k-points): 31 s on 4 vCPUs (AMD EPYC).", "r²SCAN+rVV10 single point with independent-particle optics (11 atoms, 48 k-points, 1 k-point for the optics, 27 empty bands): 27 s on 4 vCPUs (AMD EPYC).", "Together these used 12 vCPU-minutes."]}}